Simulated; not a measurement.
{"title": "Selective deposition: binding and first reactions of acetone on bare W(110)", "notation": "A star marks what is bound to the surface.", "series": [{"series": "Selective deposition: acetone on each surface", "what_changes": "the surface"}, {"series": "Selective deposition: each inhibitor on bare W(110)", "what_changes": "the inhibitor"}], "method": {"slab": "The slab was cut from the bulk crystal, with 4 atomic layers. The lowest 2 are held at the bulk's places. For this record DFT relaxed all but the 32 held atoms of the slab's 64 (W₆₄), in a periodic cell of 10.95 by 10.95 Å at 109° (1.13 nm²) that is 25 Å high.", "dft": "Plane-wave PAW DFT, with a cutoff of 540 eV (around which the plane waves fade out), a 3×3 mesh of k-points centred on Γ, Gaussian smearing of 0.2 eV and a dipole correction. Each gas is one molecule in a box, at the same cutoff. Structures were converged on r²SCAN+rVV10's own forces, to 0.03 eV/Å unless a doubt says otherwise, by our optimiser, in which a learned potential only chooses the next point. Each energy is then a single point with a search for lower electronic states, magnetic ones included. The values in optB88-vdW, rev-vdW-DF2 and RPBE are such single points on r²SCAN+rVV10's structures, and not those methods' own minima or saddles. RPBE has no dispersion term, so can put a state that dispersion binds, as it does a large adsorbed molecule, far too high.", "search_for_poses": "Poses of the whole molecule were proposed by the learned potential PET-MAD-S 1.6.0 and another learned potential, from 240 starts and by brief heating. DFT relaxed 5 of the lowest. The bound state is the lowest that stayed whole, of those and of the reactions' own starts, and a lower one may exist.", "search_for_reactions": "The sorts of reaction were chosen by rule, from the molecule's groups and the face's sites. Each was searched with the potential PET-MAD (PET-MAD-S 1.6, learned from r²SCAN without spin), with D3(BJ) added, from many docked starts at a few sites of each kind and from the lowest poses, by climbing from half-made bonds and by driving them. DFT followed the likeliest paths of the likeliest sorts, going by their tops and by how firmly their products are held. A product is its own path's, and a lower one may lie at another site. A saddle has a negative curvature in DFT, and was followed down on both sides. No barrier was searched for between the gas, the bound state and a path's own start. A lower path, or another reaction altogether, may exist.", "warnings": "The optimiser's points go through the program's interface for dynamics, which can warn of a trajectory's energy whenever the search jumps to an unrelated structure. A real change of electronic state at a given structure shows against its single point, and is then listed as a doubt.", "states": "All of these are r²SCAN+rVV10's, unless a key names another method. An atom's number is its place in the cell, and a bonded neighbour is any atom within about 1.3 times the sum of the covalent radii, which at a saddle can be a mere contact. Energies count from the surface before the step, with any arriving gas far away. An imaginary wavenumber is from DFT's curvature along a direction that the optimiser's model gave, so its size is a lower limit. Where a molecule has no bound empty level, its LUMO is a state of its box. A d band's centre is taken from 10 eV below the Fermi level to 5 eV above. The dipole is the whole cell's, and is positive where its positive end is on top. Lists of vibrations hold the other atoms still, and so can give a smaller imaginary one. Positions are those of the molecule and the atoms that hold it, with the vacuum along +z."}, "known_errors": ["This method's transition states missed our check against measurements: r²SCAN+rVV10 put 18 of 19, mostly of small molecules on silicon and metals, lower against the gas than experiments do, and was off by 0.38 eV on average (76% of their mean size, or 3.7 decades in a rate at 250 °C), and rev-vdW-DF2 by 0.30 eV (59%). A second check judged r²SCAN+rVV10's mean errors by pass marks that we fixed beforehand. Its measurements are mostly of small molecules, and its desorptions mostly of weakly bound ones, near 200 K. The 55 free-energy barriers to desorption from metals were 22% off, mostly too high, which passes, but is no better than guessing one value for all (rev-vdW-DF2 was 30% off, mostly too low, and misses). Without Au and Ag r²SCAN+rVV10's error is 32%, which would miss. The 31 on bare oxides and graphite were 18% off, which passes (rev-vdW-DF2 was 29% off, and misses). The 20 prefactors of desorption were 1.5 decades off, mostly too high, which only just passes, but is no better than guessing one value for all. The 16 free-energy barriers to a first reaction on metals were 26% off, mostly too low, which misses (rev-vdW-DF2 was 26% off, mostly too low, and misses). The 14 free-energy barriers to a layer's decomposition on metals were 51% off, mostly too high, which misses, and is no better than guessing one value for all (rev-vdW-DF2 was 50% off, and misses). The worst was four times too high, in a perfect layer that left its fragments no free site, and 3 more layers gave no value. The 10 chances that a precursor reacts at a collision were 4.2 decades off, too high in 8, which misses, and is no better than guessing one value for all (rev-vdW-DF2 was 4.0 decades off, too high in 8, and misses). About half of those references are our estimates from the dose that saturates a face, whereas the calculation is for its best site. The 12 chances that H₂ or CH₄ reacts at a collision with a metal were 1.6 decades off, too high in 12, which passes (rev-vdW-DF2 was 1.0 decades off, too high in 10, and passes). The 43 full layers' densities were 27% off, which misses. On metals the outcome was right for 42 of 43 molecules that react on heating, and 18 of 27 that leave whole, which misses. Another 5 of its slowest cases hadn't ended. No rate was checked for a precursor of Mo, Ru or Hf, on a native oxide, or for any precursor on a layer.", "In r²SCAN+rVV10, 39 bound states moved by 0.02 eV on average (1% of the binding), and by 0.2 eV at most. The tops of 34 fastest reactions moved by 0.11 eV (11% of the barrier): four were lower by 0.1 to 0.5 eV, and three were higher, the worst by 0.8 and 1.2 eV. Once a slower reaction's top fell by 0.5 eV, which made it the fastest. Both searches share their potentials and their rules for sites, so they can miss the same path.", "Outside the rates, energies are electronic ones, extrapolated to no smearing, with no zero-point, thermal or entropy terms and no spin–orbit coupling. They hold for this slab and coverage, and the slab's size wasn't varied for this case.", "The face is one ideal slab, without steps, defects or impurities other than any that its description names, and it carries one such molecule in each cell.", "These are calculated steps on ideal slabs, and no forecast of whether or where a film grows, even where the methods agree. A rule that we built on such steps called 22 of 50 published cases of selective deposition rightly (44%), where always saying “no selectivity” gets 25."], "doubts": ["Some of these results are doubtful; see the notes after them."], "binding": {"value": {"quantity": "adsorption energy, which is negative where it binds. With its sign turned it's the barrier to desorption, if none lies in the way of adsorption", "eV": {"r²SCAN+rVV10": -2.24, "optB88-vdW": -1.93, "rev-vdW-DF2": -1.94, "RPBE": -0.7}, "agreement": "The slab's 3 methods with dispersion agree on the sign, and span 0.31 eV, or 14% of r²SCAN+rVV10's value. RPBE, without dispersion, has the same sign as r²SCAN+rVV10."}, "relaxed_poses_above_the_lowest_in_r²SCAN+rVV10_eV": "0.00, 0.00, 0.20, 0.20, 0.30. These are the relaxations' own energies, before any search for a lower magnetic state.", "held_by": "1 bond between its C and the face's W and 3 bonds between its O and the face's W", "shortest_distances_Å": {"its C to the face's W": 2.18, "its O to the face's W": 2.12}, "its_most_stretched_bond": "C–O, by 24%", "states": {"the surface alone": {"bonded_neighbours_Å": {"W49": "10 W at 2.68 to 3.16", "W52": "10 W at 2.68 to 3.16"}, "bader_charges_e": {"W49": -0.06, "W52": -0.06}, "work_function_eV": 4.99, "d_band_centres_from_the_fermi_level_eV": {"W49": -0.2, "W52": -0.2}, "dipole_e_Å": 0.06}, "the free molecule": {"bonded_neighbours_Å": {"C66": "O68 1.21, C65 1.51, C67 1.51", "O68": "C66 1.21"}, "bader_charges_e": {"C66": 1.07, "O68": -1.19}, "homo_lumo_gap_eV": {"r²SCAN+rVV10": 4.62}}, "the bound molecule": {"bonded_neighbours_Å": {"W49": "O68 2.12, 10 W at 2.67 to 3.18", "W52": "C66 2.18, O68 2.35, 10 W at 2.71 to 3.21", "C66": "C67 1.50, C65 1.51, O68 1.50, W52 2.18", "O68": "C66 1.50, W49 2.12, W53 2.12, W52 2.35"}, "bader_charges_e": {"W49": 0.24, "W52": 0.34, "C66": 0.08, "O68": -1.14, "sum over the atoms from the gas": -0.99}, "work_function_eV": 4.34, "dipole_e_Å": 0.46}}, "vibrations": {"method": "r²SCAN+rVV10, harmonic, with imaginary wavenumbers written as negative", "moving_atoms": "C3H6O", "zero_point_energy_less_the_reactants_eV": 0.0, "wavenumbers_per_cm": [3112, 3097, 3056, 2988, 2974, 2750, 1487, 1465, 1455, 1406, 1380, 1351, 1178, 1153, 1064, 987, 924, 904, 641, 516, 491, 458, 299, 270, 260, 211, 187, 160, 124, 82]}, "positions_Å": "W49 3.60 5.20 12.67; W52 4.56 2.54 12.75; W53 6.41 5.16 12.68; C65 3.81 3.18 15.82; C66 4.93 3.12 14.81; C67 6.26 2.88 15.48; O68 4.99 4.43 14.07; H69 3.65 2.17 16.22; H70 4.07 3.85 16.66; H71 2.88 3.52 15.37; H72 6.47 3.63 16.25; H73 7.15 2.94 14.81; H74 6.27 1.88 15.92"}, "reactions": [{"sort": "scission of one of its C–H bonds", "equation": "acetone → C₃H₅O* + H*, by C–H scission", "reacting_bonds": {"where_the_path's_search_began": "at a C bonded to one C and three H, over one W atom", "bonds_to_break": ["C65–H69"], "pairs_that_the_search_drew_together": ["H69–W52", "C65–W52"]}, "outcome": "One saddle was found on the path. The product has a lower form, which a learned potential found and DFT relaxed, and the way to it wasn't calculated. The reaction energy is that form's.", "values": [{"quantity": "barrier, from the bound molecule to the highest saddle", "eV": {"r²SCAN+rVV10": 0.44, "optB88-vdW": 0.58, "rev-vdW-DF2": 0.47, "RPBE": 0.54}, "agreement": "The slab's 3 methods with dispersion span 0.14 eV, or 32% of r²SCAN+rVV10's value."}, {"quantity": "energy of the highest saddle, from the reactants apart", "eV": {"r²SCAN+rVV10": -1.8, "optB88-vdW": -1.35, "rev-vdW-DF2": -1.47, "RPBE": -0.15}, "agreement": "The slab's 3 methods with dispersion agree on the sign, and span 0.45 eV, or 25% of r²SCAN+rVV10's value. RPBE, without dispersion, has the same sign as r²SCAN+rVV10."}, {"quantity": "reaction energy with all the products on the surface, from the reactants apart", "eV": {"r²SCAN+rVV10": -2.92, "optB88-vdW": -2.27, "rev-vdW-DF2": -2.45, "RPBE": -1.14}, "agreement": "The slab's 3 methods with dispersion agree on the sign, and span 0.65 eV, or 22% of r²SCAN+rVV10's value. RPBE, without dispersion, has the same sign as r²SCAN+rVV10."}], "states": [{"state": "the path's start", "is": "a minimum", "energy_eV": -2.06, "lengths_Å": {"C65–H69": 1.14, "H69–W52": 2.05, "C65–W52": 2.5}, "bonded_neighbours_Å": {"W52": "H69 2.05, C66 2.33, C65 2.50, 10 W at 2.67 to 3.37", "C65": "H70 1.09, H71 1.09, H69 1.14, C66 1.52, W52 2.50", "H69": "C65 1.14, W52 2.05"}, "bader_charges_e": {"W52": 0.2, "C65": -0.09, "H69": -0.04, "sum over the atoms from the gas": -1.03}, "work_function_eV": 4.24, "dipole_e_Å": 0.52, "other_bonds_since_the_reactants": "W49–O68, W52–C66, W53–O68 and W56–C66 formed"}, {"state": "the saddle", "is": "a saddle", "energy_eV": -1.8, "lengths_Å": {"C65–H69": 1.5, "H69–W52": 1.84, "C65–W52": 2.36}, "imaginary_wavenumber_per_cm": 965, "bonded_neighbours_Å": {"W52": "H69 1.84, C66 2.28, C65 2.36, 10 W at 2.66 to 3.33", "C65": "H70 1.09, H71 1.09, C66 1.45, W52 2.36", "H69": "W52 1.84, W64 2.15"}, "bader_charges_e": {"W52": 0.3, "C65": -0.17, "H69": -0.2, "sum over the atoms from the gas": -1.14}, "work_function_eV": 4.27, "dipole_e_Å": 0.51, "other_bonds_since_the_reactants": "W49–O68, W52–C66, W53–O68 and W64–H69 formed"}, {"state": "the path's end", "is": "a minimum", "energy_eV": -2.74, "lengths_Å": {"C65–H69": 3.14, "H69–W52": 2.06, "C65–W52": 2.37}, "bonded_neighbours_Å": {"W52": "H69 2.06, H71 2.15, C65 2.37, 10 W at 2.65 to 3.33", "C65": "H70 1.09, H71 1.12, C66 1.46, W56 2.28, W52 2.37", "H69": "W64 1.91, W63 2.01, W52 2.06"}, "bader_charges_e": {"W52": 0.27, "C65": -0.44, "H69": -0.49, "sum over the atoms from the gas": -1.63}, "work_function_eV": 4.34, "dipole_e_Å": 0.46, "other_bonds_since_the_reactants": "W49–O68, W52–H71, W53–C66, W53–O68, W56–C65, W56–C66, W63–H69 and W64–H69 formed"}, {"state": "the settled product", "bonded_neighbours_Å": {"W52": "H71 2.04, C65 2.34, 10 W at 2.68 to 3.17", "C65": "H70 1.11, H71 1.16, C66 1.47, W52 2.34, W56 2.37, W53 2.45", "H69": "W63 1.92, W59 2.03, W64 2.05"}, "bader_charges_e": {"W52": 0.15, "C65": -0.49, "H69": -0.5}, "work_function_eV": 4.31, "dipole_e_Å": 0.48}], "vibrations_at_its_top": {"method": "r²SCAN+rVV10, harmonic, with imaginary wavenumbers written as negative", "moving_atoms": "C3H6O", "zero_point_energy_less_the_reactants_eV": -0.12, "wavenumbers_per_cm": [3164, 3109, 3062, 3031, 2971, 1634, 1481, 1447, 1424, 1382, 1252, 1164, 1078, 1058, 1004, 964, 886, 764, 582, 577, 529, 460, 327, 318, 222, 194, 154, 89, 62, -970]}, "positions_Å": {"the saddle": "W49 3.66 5.21 12.69; W52 4.56 2.46 12.77; W53 6.43 5.21 12.67; W64 1.79 2.58 12.62; C65 4.14 2.76 15.07; C66 5.37 3.43 14.67; C67 6.55 3.29 15.60; O68 5.11 4.79 14.26; H69 3.30 2.06 14.05; H70 4.30 1.89 15.70; H71 3.33 3.41 15.39; H72 6.36 3.89 16.50; H73 7.49 3.65 15.17; H74 6.67 2.25 15.89", "the settled product": "W49 3.59 5.21 12.71; W52 4.57 2.58 12.65; W53 6.41 5.16 12.72; W56 7.32 2.55 12.65; W59 -0.01 0.01 12.67; W63 2.75 0.00 12.64; W64 1.81 2.61 12.65; C65 5.93 3.41 14.36; C66 5.98 4.81 14.81; C67 6.62 5.28 16.07; O68 4.92 5.56 14.34; H69 1.46 0.90 13.74; H70 6.71 2.82 14.87; H71 4.91 2.92 14.64; H72 5.98 5.06 16.93; H73 6.80 6.35 16.02; H74 7.58 4.77 16.21"}}], "rates": {"about": "Rates are by transition-state theory, from each named method's energies on r²SCAN+rVV10's structures, with a value for each temperature. The spread is the range of the methods' logarithms. rev-vdW-DF2 and optB88-vdW are close kin, so their agreement shows little. Gases are ideal, with their translation, rigid rotation, symmetry number and spin. Calculated vibrations are r²SCAN+rVV10's harmonic ones, of the whole molecule and of the surface's light atoms that it engages. A small imaginary one counts as real, and any under 50 cm⁻¹ is raised to that. Every site is taken to cover 0.2 nm², to match the calculated one, to ignore its neighbours and to trap each molecule that strikes it while it's empty. Desorption follows from that by detailed balance. “At once” marks a constant over kT/h, about 10¹³ s⁻¹, where this theory fails and no spread is given. A reaction's rate is how fast an unreacted site is converted for good, if that were its only reaction. A product can fall back until its by-product leaves, or until a further step uses it up, which is assumed to take a second. Only the time that a site spends unreacted is counted, so a rate can exceed that step's. An H atom that splits off an arriving molecule on a metal is assumed not to return. The rate includes the wait for a molecule, so it can't exceed the collisions, and methods that all reach that limit may still differ on the barrier. Tunnelling, other conformers and a weakly bound molecule's free gliding are left out, so the spread isn't the whole error. These are single steps on an ideal face, and not rates of growth.", "celsius": [150, 250, 350, 450], "gas_pressure_Pa": 10, "log10_collisions_with_a_site_per_second": [4.5, 4.5, 4.4, 4.4], "the_whole_molecule": {"vibrations": "calculated", "entropy_of_adsorption_J_per_mol_K_at_250_C_and_1_bar": -201, "desorption": {"log10_prefactor_per_second_at_250_C": 18.8, "arrhenius_activation_energy_eV_at_250_C": {"r²SCAN+rVV10": 2.2, "rev-vdW-DF2": 1.9, "optB88-vdW": 1.89}, "log10_rate_constant_per_second": {"r²SCAN+rVV10": [-7.5, -2.4, 1.0, 3.4], "rev-vdW-DF2": [-3.9, 0.5, 3.4, 5.5], "optB88-vdW": [-3.8, 0.6, 3.5, 5.5], "spread": [3.7, 3.0, 2.5, 2.1]}}, "log10_share_of_sites_taken_if_it_did_not_react": {"r²SCAN+rVV10": [0.0, 0.0, 0.0, 0.0], "rev-vdW-DF2": [0.0, 0.0, 0.0, -1.1], "optB88-vdW": [0.0, 0.0, 0.0, -1.2], "spread": [0.0, 0.0, 0.0, 1.2]}}, "reactions": [{"equation": "acetone → C₃H₅O* + H*, by C–H scission", "vibrations": "calculated", "over_its_transition_state_from_the_bound_molecule": {"log10_prefactor_per_second_at_250_C": 13.2, "arrhenius_activation_energy_eV_at_250_C": {"r²SCAN+rVV10": 0.34, "rev-vdW-DF2": 0.37, "optB88-vdW": 0.48}, "log10_rate_constant_per_second": {"r²SCAN+rVV10": [9.2, 9.9, 10.5, 10.8], "rev-vdW-DF2": [8.8, 9.6, 10.2, 10.6], "optB88-vdW": [7.5, 8.6, 9.3, 9.9], "spread": [1.7, 1.3, 1.2, 0.9]}}, "log10_reverse_rate_constant_per_second": {"r²SCAN+rVV10": [-0.1, 2.6, 4.4, 5.7], "rev-vdW-DF2": [1.5, 3.9, 5.5, 6.7], "optB88-vdW": [2.2, 4.4, 6.0, 7.1], "spread": [2.3, 1.8, 1.6, 1.4]}, "log10_chance_that_a_colliding_molecule_reacts_before_it_leaves": {"r²SCAN+rVV10": [0.0, 0.0, 0.0, 0.0], "rev-vdW-DF2": [0.0, 0.0, 0.0, 0.0], "optB88-vdW": [0.0, 0.0, 0.0, 0.0], "spread": [0.0, 0.0, 0.0, 0.0]}, "log10_rate_per_site_per_second": {"r²SCAN+rVV10": [4.5, 4.5, 4.4, 4.4], "rev-vdW-DF2": [4.5, 4.5, 4.4, 4.4], "optB88-vdW": [4.5, 4.5, 4.4, 4.4], "spread": [0.0, 0.0, 0.0, 0.0]}}]}, "notes_on_the_results": {"doubts": ["The bound molecule has a bond far longer than in the gas (C–O, by 24%), so it's only loosely called whole."]}, "run_times": ["placing of the adsorbate's starts, by geometry alone: 3 s on 4 vCPUs (AMD EPYC).", "relaxations with a learned potential, and not DFT, 2 runs (74 atoms): 1 to 36 s each on one shared H100.", "anneals by molecular dynamics, and relaxations with a learned potential, and not DFT, 2 runs (74 atoms): 45 to 57 s each on one shared H100.", "search for poses with the learned potential PET-MAD-S 1.6.0 and D3 (74 atoms): 1,122 s on 16 vCPUs (AMD EPYC).", "r²SCAN+rVV10 relaxation, with the learned potential PET-MAD choosing the steps, 7 runs (64 to 74 atoms): 106 to 397 s each on 16 vCPUs (AMD EPYC, Intel Xeon).", "r²SCAN+rVV10 single point, with a search for lower electronic states, 6 runs (64 to 74 atoms): 558 to 1,860 s each on 16 vCPUs (AMD EPYC, Intel Xeon).", "r²SCAN+rVV10 relaxation of a molecule in the DFT code, with the learned potential PET-MAD choosing the steps (10 atoms): 32 s on 8 vCPUs (AMD EPYC).", "r²SCAN+rVV10 single point of a molecule in the DFT code, with a search for lower electronic states (10 atoms): 22 s on 8 vCPUs (AMD EPYC).", "search for the step's paths with the learned potential PET-MAD and D3(BJ) (74 atoms): 2,157 s on 16 vCPUs (AMD EPYC).", "r²SCAN+rVV10 search for saddles and their ends in the DFT code, with the learned potential PET-MAD choosing the steps (74 atoms): 3,119 s on 32 vCPUs (Intel Xeon).", "rev-vdW-DF2 single point, with a search for lower electronic states, 3 runs (64 to 74 atoms): 269 to 820 s each on 16 vCPUs (AMD EPYC, Intel Xeon).", "optB88-vdW single point, with a search for lower electronic states, 3 runs (64 to 74 atoms): 270 to 478 s each on 16 vCPUs (AMD EPYC, Intel Xeon).", "RPBE single point, with a search for lower electronic states, 3 runs (64 to 74 atoms): 258 to 283 s each on 16 vCPUs (AMD EPYC).", "rev-vdW-DF2 single point of a molecule in the DFT code, with a search for lower electronic states (10 atoms): 21 s on 8 vCPUs (AMD EPYC).", "optB88-vdW single point of a molecule in the DFT code, with a search for lower electronic states (10 atoms): 19 s on 8 vCPUs (AMD EPYC).", "RPBE single point of a molecule in the DFT code, with a search for lower electronic states (10 atoms): 9 s on 8 vCPUs (AMD EPYC).", "rev-vdW-DF2 single points on 3 structures in the DFT code, with a search for lower electronic states (74 atoms): 3,090 s on 16 vCPUs (Intel Xeon).", "optB88-vdW single points on 3 structures in the DFT code, with a search for lower electronic states (74 atoms): 1,034 s on 16 vCPUs (AMD EPYC).", "RPBE single points on 3 structures in the DFT code, with a search for lower electronic states (74 atoms): 843 s on 16 vCPUs (AMD EPYC).", "r²SCAN+rVV10 force constants by finite differences in the DFT code, 3 runs (74 atoms): 3,764 to 7,513 s each on 16 vCPUs (Intel Xeon).", "r²SCAN+rVV10 force constants by finite differences in the DFT code (10 atoms): 197 s on 8 vCPUs (AMD EPYC)."]}